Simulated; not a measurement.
{"film": "amorphous InGaZnO₄ of low density (5.53 g/cm³)", "defect": "one added H", "method": "Plane-wave PAW DFT in VASP 6.6.1, with the potentials In_d, Ga_d_GW, Zn, O and H, at 450 eV, in a periodic amorphous cell of about 72 metal atoms, made self-consistent at the one k-point (¼, ¼, ¼). Each run begins with a rough one in PBEsol, which in a charged cell gives a BRMIX warning, as it starts from neutral atoms. Every run is a single point at a structure that r²SCAN relaxed in our DFT code, in a cell that a learned potential had quenched. A defect's structure is a minimum from a search about one site. It needn't be the lowest there, nor its charge the stable one. The cell has one defect for about 100 O, and a uniform background cancels any charge. Its O are matched to the perfect film's by the least movement, which also names any vacant site, and a distance from the defect is from the nearest of that site and its H. The O K edge is the absorption of X-rays by one O's 1s electron, in the dipole approximation, as the mean of three polarisations. The cell is made self-consistent, without spin, with a whole 1s electron or half of one taken from that O and from the cell, in the meta-GGA r²SCAN or LAK. With that density held, the empty levels are found at four special k-points. A line's energy is its level, plus the cost in total energy of the whole hole in the same functional, plus one constant for each method, which puts crystalline ZnO's highest peak at 537.6 eV, the median of seven published spectra, which span 1.1 eV. Lines are Gaussians, 1 eV wide at half height, and there are no vibrations or excitations of a second electron. Everything is for 528 to 548 eV. The edge is where the cross-section first reaches 0.25 Mb, the mean energy is weighted by it, and a peak is a maximum that stands out by 3% of the highest. An initial-state shift is the depth of r²SCAN's 1s level with no hole, less the mean in the perfect cell. For that, the levels of the half of the atoms that lie furthest from the defect are aligned with the perfect cell's. The O is the hydroxyl's, or at a vacancy the one within 4 Å whose level the vacancy changes most, up or down. It's compared with the O at the same site of the perfect film. A film's spectrum would be the mean over all its O. The initial-state shifts aren't corrected for the charged defect's periodic images or background. In, Ga and Zn count as bonded to O within 2.65, 2.35 and 2.5 Å, and to H within 2.45, 2.2 and 2.25, and H to O within 1.3.", "film's_making": "The film is modelled by 8 cubic, periodic and stoichiometric cells of 168 atoms, with no surface and no hydrogen of their own. A learned potential cooled each from a melt, at 10 K/ps from 1,900 to 700 K, in a swollen box that it then released, which left it less dense, with wider voids. r²SCAN relaxed the cells to zero pressure, though a cube keeps a shear stress of about 1 GPa, and aged them: it put a vacancy (neutral, and +2) or a proton at each O, or a hydride beside each metal atom, relaxed, undid that and relaxed again, and kept any form that was over 0.04 eV lower with no O–O or metal–metal bond. A wider search can still find lower ones. A sputtered or ALD film isn't made so, and its structure may differ.", "known_errors": "At three sites in r²SCAN with a whole hole, a 3×3×3 mesh in place of the four k-points changed the cross-section by 1% on average, and moved the edge and peaks by at most 0.1 eV, though a faint peak can come or go. No larger cell was tried, and no second code has repeated a spectrum.", "lab_check": "Six measured peaks of crystalline β-Ga₂O₃, In₂O₃ and Mg(OH)₂ were compared with our nearest ones. On the scale that we had fixed beforehand, from the highest peaks of ZnO and MgO, r²SCAN's with a whole hole were 1.0 eV off on average, or 30% of the peaks' spacing, which misses our bar of 15%. That matched different peaks of MgO, so after seeing the spectra we set the scale here on ZnO alone. On it the miss is 0.5 eV (15%) with a whole hole in either functional, which is no fresh test. Half a hole does as well on the oxides, but gives no separate first peak in the hydroxide. The heights weren't checked, and we found no measured spectrum of a film like these or of a defect.", "series": "O K edges: added H atoms in amorphous InGaZnO₄ of low density (5.53 g/cm³)", "cell": {"name": "cell 4, site 114", "atoms_with_no_defect": "In24 Ga24 Zn24 O96", "side_Å": 13.16, "film's_density_g/cm³": 5.53}, "charge": "+1", "hydrogen_is": "a hydroxyl", "atoms_within_4_Å_of_the_defect_or_described_below,_by_their_numbers_in_this_cell,_xyz_in_Å": "H 168: 0.00 0.00 0.00; O 148: 0.85 0.48 0.19; O 119: -1.09 -1.36 -0.07; Zn 66: 1.76 -0.58 1.74; In 8: 2.23 -0.11 -1.35; Zn 71: -2.34 -0.31 -1.13; O 132: -0.94 2.45 0.34; Ga 24: 0.65 2.27 1.29; Zn 49: -1.16 -1.95 1.80; O 80: -1.53 0.94 -2.32; O 104: 2.34 -2.01 0.55; Ga 26: -0.72 -3.00 -0.89; Zn 60: -1.03 2.66 -1.55; O 121: 1.18 -0.45 -3.16; O 114: 2.37 1.24 2.11; O 98: 0.65 -1.82 2.81; O 155: -3.41 0.81 0.12; O 157: -0.06 2.23 3.04; O 141: -0.27 -3.88 0.67; O 118: 0.66 -3.29 -2.09; O 77: 3.98 0.15 -0.15; In 23: -2.88 2.56 1.02", "about_this_form": ["This form is a minimum in r²SCAN, but not in HSE06. Relaxing it in HSE06 in our DFT code led to another structure, with a move of 0.8 Å and a formation energy about 0.1 eV lower. All values here, HSE06's included, are at r²SCAN's structure.", "The film doesn't go back once this defect is undone, so its changes include a lasting rearrangement."], "O": "atom 148", "is": "a hydroxyl's O", "neighbours_(and_how_many_O_each_metal_has)": "Zn at 2.09 Å (4 O), Ga at 2.11 Å (5 O), In at 2.15 Å (5 O); H at 0.993 Å", "from_the_defect_Å": 0.99, "in_the_perfect_film": "Ga at 1.94 Å (5 O), Zn at 2.02 Å (4 O), In at 2.11 Å (5 O), Zn at 2.27 Å (5 O)", "moved_from_there_Å": 0.09, "initial-state_shift_in_r²SCAN_eV": 0.96, "of_which_the_change_from_the_perfect_film_eV": 1.11, "absorption_in_the_perfect_film": {"cross-section_in_Mb_at_every_0.5_eV_from_528_eV": {"r²SCAN, whole hole": "0.00 0.00 0.00 0.00 0.00 0.02 0.07 0.17 0.39 0.69 0.85 0.86 0.85 0.83 0.82 0.88 0.94 0.91 0.81 0.71 0.62 0.52 0.45 0.40 0.40 0.41 0.43 0.47 0.48 0.48 0.44 0.43 0.44 0.40 0.39 0.41 0.40 0.37 0.35 0.32 0.31", "r²SCAN, half a hole": "0.00 0.00 0.00 0.00 0.01 0.05 0.10 0.20 0.38 0.62 0.79 0.85 0.87 0.82 0.89 1.04 1.10 1.06 1.04 0.97 0.84 0.70 0.57 0.52 0.51 0.50 0.53 0.58 0.59 0.54 0.52 0.55 0.50 0.46 0.47 0.48 0.45 0.43 0.39 0.36 0.36", "LAK, whole hole": "0.00 0.00 0.00 0.00 0.01 0.03 0.09 0.21 0.43 0.70 0.81 0.83 0.84 0.82 0.84 0.91 0.91 0.84 0.77 0.68 0.56 0.47 0.41 0.38 0.38 0.40 0.42 0.45 0.47 0.46 0.42 0.43 0.44 0.39 0.39 0.40 0.39 0.36 0.34 0.31 0.31"}, "peaks_in_eV_(and_Mb)": {"r²SCAN, whole hole": "533.3 (0.86), 536.1 (0.94), 542.1 (0.48)", "r²SCAN, half a hole": "533.8 (0.87), 535.9 (1.10), 541.8 (0.59)", "LAK, whole hole": "535.7 (0.92), 542.1 (0.47)"}, "edge_eV": {"r²SCAN, whole hole": 531.72, "r²SCAN, half a hole": 531.67, "LAK, whole hole": 531.62}, "mean_energy_eV": {"r²SCAN, whole hole": 538.46, "r²SCAN, half a hole": 538.66, "LAK, whole hole": 538.4}}, "absorption_with_the_defect": {"cross-section_in_Mb_at_every_0.5_eV_from_528_eV": {"r²SCAN, whole hole": "0.00 0.00 0.00 0.00 0.00 0.00 0.00 0.00 0.01 0.04 0.12 0.30 0.58 0.74 0.75 0.72 0.72 0.78 0.95 1.22 1.40 1.37 1.17 0.85 0.58 0.54 0.60 0.62 0.58 0.49 0.44 0.43 0.44 0.42 0.39 0.42 0.42 0.39 0.37 0.37 0.36", "r²SCAN, half a hole": "0.00 0.00 0.00 0.00 0.00 0.00 0.00 0.01 0.02 0.06 0.13 0.28 0.50 0.68 0.72 0.68 0.62 0.69 0.85 0.89 0.92 1.11 1.34 1.23 0.91 0.76 0.81 0.88 0.82 0.72 0.70 0.70 0.64 0.55 0.52 0.51 0.48 0.46 0.46 0.44 0.41", "LAK, whole hole": "0.00 0.00 0.00 0.00 0.00 0.00 0.00 0.00 0.01 0.04 0.12 0.29 0.55 0.71 0.73 0.73 0.75 0.83 1.02 1.23 1.33 1.28 1.11 0.83 0.56 0.51 0.57 0.60 0.57 0.49 0.42 0.42 0.43 0.42 0.41 0.42 0.41 0.38 0.36 0.36 0.36"}, "peaks_in_eV_(and_Mb)": {"r²SCAN, whole hole": "534.7 (0.75), 538.1 (1.41), 541.4 (0.62)", "r²SCAN, half a hole": "534.9 (0.72), 539.1 (1.36), 541.5 (0.88)", "LAK, whole hole": "538.1 (1.34), 541.5 (0.60)"}, "edge_eV": {"r²SCAN, whole hole": 533.4, "r²SCAN, half a hole": 533.42, "LAK, whole hole": 533.4}, "mean_energy_eV": {"r²SCAN, whole hole": 539.55, "r²SCAN, half a hole": 540.15, "LAK, whole hole": 539.53}}, "change_from_the_perfect_film_eV": {"edge": {"r²SCAN, whole hole": 1.68, "r²SCAN, half a hole": 1.74, "LAK, whole hole": 1.78}, "mean energy": {"r²SCAN, whole hole": 1.09, "r²SCAN, half a hole": 1.49, "LAK, whole hole": 1.13}}, "run_times": ["r²SCAN ground state, with core levels and field gradients, in VASP, 2 runs (168 to 169 atoms): 605 to 724 s each on 16 vCPUs (AMD EPYC).", "r²SCAN single point with a core hole, and its absorption at that density, in VASP, 2 runs (168 to 169 atoms): 2,344 to 2,364 s each on 16 vCPUs (AMD EPYC).", "r²SCAN single point with half a core hole, and its absorption at that density, in VASP, 2 runs (168 to 169 atoms): 1,450 to 1,678 s each on 16 vCPUs (AMD EPYC).", "LAK single point with a core hole, and its absorption at that density, in VASP, 2 runs (168 to 169 atoms): 2,333 to 2,518 s each on 16 vCPUs (AMD EPYC).", "LAK ground state, with core levels and field gradients, in VASP, 2 runs (168 to 169 atoms): 834 to 904 s each on 16 vCPUs (AMD EPYC)."]}